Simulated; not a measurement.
{"formula": "BaAl2O4", "space_group": "Pnma", "property": "elastic stiffness", "method": {"name": "r²SCAN, from the stresses under strains of about 1% with the atoms relaxed, at 0 K", "program": "dft", "known_error": "In our tests of r²SCAN on semiconductors and insulators without moments, the bulk modulus was typically 6% from the measured one (167 crystals), and the shear modulus 4%, mostly too high (57)."}, "notes": ["The constants are the independent ones, in Voigt's notation, with x along a and y in the plane of a and b.", "The first three moduli are a polycrystal's, as Hill's means of Reuss's and Voigt's bounds, and they give the sound speeds and the Debye temperature. The hydrostatic bulk modulus is a single crystal's, in the limit of zero pressure. The minimum conductivity is Cahill's estimate of what vibrations alone would carry in the same solid fully disordered, at high temperature, and isn't the crystal's.", "An elastically stable crystal can still have unstable vibrations.", "The remaining notes are on the crystal's structure and ground state.", "The gap in r²SCAN is typically 20 to 30% too narrow, by our tests."], "caution": "Some of these results are doubtful; see the notes after them.", "structure": {"cell": {"a": 9.163, "b": 2.928, "c": 12.28}, "sites": [["Ba", "4c", 0.2363, 0.25, 0.179], ["Al", "4c", 0.0878, 0.25, 0.428], ["Al", "4c", 0.0834, 0.25, 0.9171], ["O", "4c", 0.0594, 0.25, 0.5747], ["O", "4c", 0.2992, 0.25, 0.8851], ["O", "4c", 0.3864, 0.25, 0.5233], ["O", "4c", 0.4507, 0.25, 0.3218]], "relaxed_in": "r²SCAN", "starting_structure": "a guess, made by putting other elements into a known structure and scaling its cell"}, "values": {"bulk_modulus_GPa": 132, "shear_modulus_GPa": 60.8, "young_modulus_GPa": 158, "poisson_ratio": 0.3, "elastically_stable": true, "elastic_constants_GPa": {"C11": 264, "C12": 57.3, "C13": 113, "C22": 406, "C23": 27.4, "C33": 175, "C44": 21.0, "C55": 81.3, "C66": 52.3}, "density_g_per_cm3": 5.15, "hydrostatic_bulk_modulus_GPa": 127, "bulk_modulus_bounds_GPa": [127, 138], "shear_modulus_bounds_GPa": [47.5, 74.1], "universal_anisotropy_index": 2.9, "bulk_over_shear_modulus": 2.18, "young_moduli_along_x_y_z_GPa": [188, 393, 127], "linear_compressibilities_along_x_y_z_per_TPa": [1.46, 1.96, 4.47], "longitudinal_sound_speed_km_per_s": 6.44, "transverse_sound_speed_km_per_s": 3.44, "mean_sound_speed_km_per_s": 3.84, "debye_temperature_K": 503, "minimum_lattice_thermal_conductivity_W_per_m_K": 1.4}, "measured": ["Measured on BaAl2O4 (P63): Debye temperature 428 K (polycrystal, calorimetric, relaxation calorimetry).", "Measured on BaAl2O4 (P63): density 3.99 g/cm³."], "ground_state": {"method": "r²SCAN", "program": "dft", "energy_above_hull_meV_per_atom": 321, "magnetic_order": "none"}, "notes_on_the_results": {"notes": ["The crystal is so anisotropic that its polycrystal's shear modulus, and what follows from that, is only a rough guide.", "The remaining notes are on the crystal's structure and ground state.", "The crystal's relaxation moved far from the starting structure.", "The crystal lies 321 meV per atom above another structure of this formula, a measured one (COD 2002225) in space group P6_3."]}, "run_times": {"this_property": ["r²SCAN relaxation in a fixed cell for the elastic constants, 7 runs (28 atoms, 60 k-points): from 12 s (2 steps) to 29 s (5 steps) on 16 vCPUs, summing to 2.4 min."]}}